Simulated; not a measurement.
{"formula": "Sr2ScPaO6", "space_group": "P2_1/c", "property": "band gap", "method": {"name": "HSE06, without phonons or spin–orbit coupling, but for the values that name the coupling", "program": "dft", "known_error": "In our three tests on gaps that end in an empty f level, HSE06 without spin–orbit coupling lay 0 to 1.1 eV above the measured optical gap."}, "notes": ["The change that spin–orbit coupling makes to the gap is from HSE06 made self-consistent with it.", "Coordinates of k are in the reciprocal axes of the conventional cell.", "The remaining notes are on the crystal's structure and ground state.", "Few compounds of Pa have been made, so a missing competing phase is likelier than usual."], "values": {"band_gap_eV": 5.43, "gap_type": "indirect", "valence_top_at": "Γ", "conduction_bottom_at": "zone-boundary point k = (0.5, 0, 0)", "least_direct_gap_eV": 5.51, "least_direct_gap_at": "Γ", "band_gap_with_spin_orbit_eV": 5.17, "least_direct_gap_with_spin_orbit_eV": 5.28}, "structure": {"cell": {"a": 5.87, "b": 5.95, "c": 10.172, "beta": 124.99}, "sites": [["Sr", "4e", 0.2394, 0.0385, 0.7493], ["Sc", "2a", 0, 0, 0], ["Pa", "2d", 0.5, 0, 0.5], ["O", "4e", 0.1599, 0.2119, 0.4543], ["O", "4e", 0.2402, 0.7073, 0.4532], ["O", "4e", 0.3337, 0.0269, 0.2467]], "relaxed_in": "r²SCAN", "starting_structure": "a calculated one from the Alexandria database"}, "ground_state": {"method": "r²SCAN", "program": "dft", "energy_above_hull_meV_per_atom": 0, "band_gap_eV": 3.82, "band_gap_with_spin_orbit_eV": 3.57, "magnetic_order": "none"}, "run_times": {"this_property": ["HSE06 single point with band energies, 2 runs (20 atoms): 51 s (18 k-points, bands at 1 k-point) and 2.6 min (24 k-points, bands at 6 k-points) on 16 vCPUs (Intel Xeon).", "HSE06+SOC single point with band energies (20 atoms, 18 k-points, bands at 1 k-point): 5.4 min on 32 vCPUs (Intel Xeon).", "Together these used 3.8 vCPU-hours."]}}